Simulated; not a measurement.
{"material": "amorphous As₆Se₈₇Te₇", "family": "infrared chalcogenide glasses", "design": {"base": "Se", "second": "Te", "second_percent": 7, "third": "As", "third_percent": 6, "fourth": null, "fourth_percent": 0}, "nominal_atomic_percent": {"As": 6.0, "Se": 87.0, "Te": 7.0}, "method": "A learned potential (a NEP) cooled 6 melts of about 100 atoms (starting temperature 1200 K) at 0.7 K/ps, under 0.3 GPa, and another, PET-MAD, annealed them. r²SCAN+rVV10 then relaxed each glass's atoms and volume at 0 K. The melts were cooled under a load, which was chosen to bring six trial glasses near their measured densities. So fast a quench leaves more disorder than a real glass has, and the composition may really crystallise or unmix. VASP then calculated the cells in r²SCAN+rVV10 at one k-point, without spin. A cell counts as relaxed if no force is over 0.15 eV/Å. A learned potential proposes how the ions follow a strain or a field, and directions in which it slides are pinned. That can leave one cell's modulus a fifth too high. The moduli are Voigt's averages, an upper bound. Neighbours are counted within 0.4 Å of the sum of their covalent radii but not across four-membered rings, and their means are over the atoms. The mean bond length averages each kind of bond's median. The formation energy is from the elements' crystals and molecules, whose runs had their own cutoff and k-meshes, with no correction. The electrons' responses are plain r²SCAN's. The spectrum is of independent electrons on a finer mesh, with the empty bands raised by HSE06's shift. Tauc's line is fitted where α is 100,000 to 400,000 per cm. The index is at 1550 nm, from that spectrum alone. The index leaves out the defects' absorption, below the Tauc gap or under 0.25 eV in r²SCAN. A nearly gapless cell's index can be a fifth from the others'.", "check_against_measurements": {"summary": "Against measurements on chalcogenide films and glasses, this method's mean error, and its root-mean-square error in a change, were: density 3% low and 4% (32 cases, and 1 with no value); Young's modulus 14% low and 20% (32 cases); index 7% high and 11% (18 cases); dielectric constant κ 4% high and 24% (8 cases, and 2 with no value); Tauc gap 22% low and 29% (27 cases). Over amorphous materials of all sorts, they were 1% high and 2% for 50 bond lengths, and 1% high and 13% for 53 coordination numbers. Between like materials the Tauc gap did no better than predicting no change. There were too few cases to judge dielectric constant κ. No formation energy or thermal conductivity was compared.", "properties": {"density": {"bar": "met", "least_change_taken_as_resolved": "10%"}, "Young's modulus": {"bar": "missed, with an error in a change of 20%, against a bar of 13% and 44% for predicting no change", "least_change_taken_as_resolved": "22%"}, "refractive index": {"bar": "missed, with an error in a change of 11%, against a bar of 3.5% and 22% for predicting no change", "least_change_taken_as_resolved": "13%"}, "mean bond length": {"bar": "missed, with an error in a change of 2.7% among films, against a bar of 2% and 22% for predicting no change", "least_change_taken_as_resolved": "4%"}, "mean coordination number": {"bar": "missed, with an error in a change of 13% (15% among films), against a bar of 10% and 69% for predicting no change", "least_change_taken_as_resolved": "17%"}}, "failed": {"Tauc gap, between like materials": "an error in a change of 29%, against a bar of 9% and 24% for predicting no change"}}, "density_g_per_cm3": {"mean": 4.322, "standard_error": 0.034, "cells": 6}, "youngs_modulus_gpa": null, "refractive_index": null, "static_dielectric_constant": {"mean": 9.037, "standard_error": 0.527, "cells": 2}, "tauc_gap_ev": {"mean": 1.318, "standard_error": 0.037, "cells": 4}, "mean_coordination": {"mean": 2.08, "standard_error": 0.005, "cells": 6}, "mean_bond_length_angstrom": {"mean": 2.4, "standard_error": 0.002, "cells": 6}, "formation_energy_ev_per_atom": {"mean": 0.078, "standard_error": 0.003, "cells": 6}, "reuss_lower_bound_on_youngs_modulus_gpa": null, "neighbours": {"As": {"Se": {"number": 2.972, "median_distance_angstrom": 2.427}, "Te": {"number": 0.028, "median_distance_angstrom": 2.635}}, "Se": {"As": {"number": 0.205, "median_distance_angstrom": 2.427}, "Se": {"number": 1.628, "median_distance_angstrom": 2.354}, "Te": {"number": 0.172, "median_distance_angstrom": 2.576}}, "Te": {"As": {"number": 0.024, "median_distance_angstrom": 2.635}, "Se": {"number": 2.143, "median_distance_angstrom": 2.576}, "Te": {"number": 0.048, "median_distance_angstrom": 2.802}}}, "spectrum": {"note": "Near and below the gap it includes the defect states that so fast a quench leaves. There one cell's transition can dominate, and so coarse a mesh can exaggerate it. Points that those lowest transitions dominate are left out.", "photon_energy_ev": [0.3, 1.3, 1.8, 2.3, 2.8, 3.3, 3.8, 4.3], "epsilon_2": [0.0, 0.806, 1.787, 4.934, 7.504, 8.509, 8.705, 8.169]}, "each_cells_hse06_gap_between_levels_at_gamma_ev": null, "hse06_shift_of_the_spectrum_ev": 0.512, "each_cells_refractive_index": [2.761, null, 2.69, 2.849], "notes_on_the_results": {"why_null": "Values of refractive_index and each_cells_refractive_index that aren't known to be sound are left out. Values of each_cells_hse06_gap_between_levels_at_gamma_ev, youngs_modulus_gpa and reuss_lower_bound_on_youngs_modulus_gpa that aren't known to be sound are left out.", "remarks": ["Cell 2 gave no response to a field. Its gap in r²SCAN is under 0.25 eV on the spectrum's finer mesh, which is too narrow for a finite field, and its response is left out.", "Cell 4 gave no response to a field. Its gap in r²SCAN is under 0.25 eV, which is too narrow for a finite field.", "Cell 6 gave no elastic constants. They came out unstable, which this method's noise can cause.", "HSE06's highest filled and lowest empty levels at Γ may be a defect's.", "HSE06's shift is how much further apart it puts the six levels on each side of the gap, on average, than r²SCAN does.", "Tauc's line is fitted to the cells' mean r²SCAN spectrum of independent electrons, raised by HSE06's shift, where α is 100,000 to 400,000 cm⁻¹.", "The cells that have a spectrum have a mean density of 4.341 g/cm³."]}, "run_times": ["melt and quench on a learned NEP in LAMMPS, and an anneal on PET-MAD-S 1.6, 6 runs (100 atoms): 820 to 1,856 s each on 4 vCPUs (AMD EPYC).", "r²SCAN+rVV10 relaxation in VASP, 6 runs (100 atoms): 919 to 2,633 s each on 16 vCPUs (AMD EPYC, Intel Xeon).", "r²SCAN response to a field in VASP, 3 runs (100 atoms): 1,684 to 4,826 s each on 16 vCPUs (AMD EPYC).", "r²SCAN+rVV10 force constants in VASP, 3 runs (100 atoms): 561 to 683 s each on 16 vCPUs (AMD EPYC, Intel Xeon).", "r²SCAN+rVV10 elastic constants in VASP, 5 runs (100 atoms): 1,098 to 1,477 s each on 16 vCPUs (AMD EPYC, Intel Xeon).", "HSE06 levels in VASP, 4 runs (100 atoms): 206 to 765 s each on 16 vCPUs (AMD EPYC).", "r²SCAN optical spectrum in VASP, 4 runs (100 atoms): 385 to 1,352 s each on 16 vCPUs (AMD EPYC, Intel Xeon).", "r²SCAN response to a field in VASP, with no result: 164 s on 16 vCPUs (AMD EPYC).", "r²SCAN+rVV10 elastic constants in VASP, with no result: 1,320 s on 16 vCPUs (AMD EPYC)."]}